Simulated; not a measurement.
{"formula": "Co2Ni6Cu3", "space_group": "R-3m", "property": "relaxed structure and formation energy", "method": {"name": "r²SCAN", "program": "dft", "known_error": "On magnetic metals in our tests, it missed measured formation enthalpies by 0.08 eV per atom and volumes by 2% on average. Its competing phases and elements may have used any of our builds. Put on one zero, their energies agreed within 0.13 meV per atom in nine of ten, but about one magnetic run in fifty ended in another state."}, "notes": ["A learned potential took the relaxation's first steps, and DFT finished it. No distortion of lower symmetry was looked for, except any that an order of spins or orbitals brings, so the crystal may be unstable against one.", "The hull is built from a list of measured and predicted phases of these elements, in the same method. Most of those were relaxed by a learned potential and then loosely by DFT, which in a few left the potential's cell as it was.", "In our tests the cohesive energies of 22 transition metals missed by 0.4 eV per atom on average, and a compound carries its elements' errors in proportion.", "The states at the Fermi level are averaged over about 0.1 eV.", "A label such as Ni1 counts that element's sites, in the structure's order.", "The formation energy is relative to ferromagnetic fcc Co (lower in r²SCAN than its usual form), ferromagnetic fcc Ni and fcc Cu.", "Our list of phases has no other structure of this formula, so none was compared.", "r²SCAN puts the magnetic metals Cr, Fe and Co too low in energy beside many of their compounds, so one that has been made can seem unstable, most of all where that element is among its competing phases. In our tests, the formation energies of CoSb, Co₂P, Zr₂Co, HfCo₂, FeGe, FeSi and Cr₃Si lay about 0.1 to 0.2 eV per atom above measured ones, but those of Pt's alloys with Cr or Fe (CrPt₃, FePt, FePt₃ and Fe₃Pt) lay about as far below.", "r²SCAN can give a metal moments that are too large, or that the real one lacks, and can choose the wrong order."], "caution": "Some of these results are doubtful; see the notes after them.", "values": {"formation_energy_eV_per_atom": 0.024, "energy_above_hull_meV_per_atom": 34, "cohesive_energy_eV_per_atom": 4.44, "band_gap_eV": 0.0, "states_at_fermi_level_per_eV_per_atom": 0.77, "unenhanced_sommerfeld_coefficient_mJ_per_K2_per_mol_of_atoms": 1.83, "density_g_per_cm3": 9.27, "volume_Å3_per_atom": 10.75, "magnetic_order": "ferromagnetic", "kind_of_order_is_decided_in_this_method": false, "net_moment_μB_per_formula_unit": 7.22, "dimensions_of_bonding": 3, "is_polar": false, "nearest_neighbours_Å": {"Co–Ni": 2.46, "Cu–Cu": 2.47, "Ni–Ni": 2.47}, "neighbours": {"Co": "6 Ni (3 at 2.46 and 3 at 2.47 Å) and 6 Co at 2.47 Å [cuboctahedron]", "Ni1": "3 Co at 2.46 Å, 6 Ni at 2.47 Å and 3 Cu at 2.52 Å [cuboctahedron]", "Ni2": "3 Co at 2.47 Å and 9 Ni (6 at 2.47 and 3 at 2.48 Å) [cuboctahedron]", "Ni3": "6 Ni at 2.47 Å and 6 Cu (3 at 2.49 and 3 at 2.50 Å) [cuboctahedron]", "Cu1": "6 Cu at 2.47 Å and 6 Ni at 2.50 Å [cuboctahedron]", "Cu2": "6 Cu at 2.47 Å and 6 Ni (3 at 2.49 and 3 at 2.52 Å) [cuboctahedron]"}, "lowest_mixture_of_other_formulas": [{"formula": "CoNi8", "space_group": "I4/mmm", "share_of_atoms": 0.468, "formation_energy_eV_per_atom": -0.007, "structure_is_from": "Alexandria"}, {"formula": "Cu", "share_of_atoms": 0.273}, {"formula": "CoNi", "space_group": "Pmma", "share_of_atoms": 0.26, "formation_energy_eV_per_atom": -0.024, "structure_is_from": "our own calculations"}], "energy_above_that_mixture_meV_per_atom": 34}, "structure": {"cell": {"a": 2.469, "c": 67.196}, "sites": [["Co", "6c", 0, 0, 0.4549], ["Ni", "6c", 0, 0, 0.0918], ["Ni", "6c", 0, 0, 0.1818], ["Ni", "6c", 0, 0, 0.3638], ["Cu", "3a", 0, 0, 0], ["Cu", "6c", 0, 0, 0.2724]], "relaxed_in": "r²SCAN", "before_relaxation": {"source": "a calculated one from the Alexandria database", "space_group": "R-3m", "cell": {"a": 2.502, "c": 67.757}, "sites": [["Co", "6c", 0, 0, 0.4551], ["Ni", "6c", 0, 0, 0.0921], ["Ni", "6c", 0, 0, 0.1818], ["Ni", "6c", 0, 0, 0.3639], ["Cu", "3a", 0, 0, 0], ["Cu", "6c", 0, 0, 0.2722]]}}, "notes_on_the_results": {"notes": ["Another state ties with parallel spins, which are shown by convention.", "The relaxed crystal is itself among the listed phases, one from Alexandria.", "The magnetic order is undecided, since the lowest states are too close to rank with confidence."]}, "run_times": {"relaxation_and_ground_state": ["The learned potential PET-OMat, first guess at the structure, which DFT may not use (11 atoms): 11 s on 4 vCPUs (AMD EPYC).", "r²SCAN single point, 8 runs: from 13 s (11 atoms, 100 k-points, spin-polarised) to 2.5 min (22 atoms, 400 k-points, spin-polarised) on 4 vCPUs, summing to 5.2 min.", "r²SCAN single point, 4 runs (spin-polarised): from 14 s (22 atoms, 196 k-points, light settings) to 22 s (11 atoms, 800 k-points) on 16 vCPUs (AMD EPYC), summing to 74 s.", "r²SCAN relaxation, 3 runs (spin-polarised): from 25 s (11 atoms, 400 k-points, 6 steps) to 2.8 min (22 atoms, 400 k-points, 7 steps) on 16 vCPUs (AMD EPYC), summing to 5.6 min.", "r²SCAN single point, 4 runs (11 atoms, 361 k-points, spin-polarised, light settings): 2.2 to 5.5 min each on 4 vCPUs, summing to 16 min.", "r²SCAN single point, 24 runs (spin-polarised, light settings): from 31 s (22 atoms, 196 k-points) to 4.0 min (44 atoms, 100 k-points) on 16 vCPUs, summing to 31 min.", "r²SCAN single point (22 atoms, 400 k-points, spin-polarised): 10 min on one H100 GPU.", "r²SCAN single point, with its SCF unconverged (11 atoms, 361 k-points, spin-polarised, light settings): 8.0 min on 4 vCPUs (AMD EPYC).", "r²SCAN single point, with its SCF unconverged (22 atoms, 400 k-points, spin-polarised): 8.9 min on 16 vCPUs (AMD EPYC).", "r²SCAN single point with band energies (11 atoms, 800 k-points, bands at 194 k-points, spin-polarised): 18 s on 16 vCPUs (AMD EPYC).", "Together these used 14 vCPU-hours and 10 min of an H100."]}}